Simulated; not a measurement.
{"formula": "Li3Ni4SbO8", "space_group": "C2/m", "property": "effective masses", "method": {"name": "r²SCAN+U without spin–orbit coupling or phonons, as the bare bands' conductivity masses, averaged over each edge's carriers at 300 K", "program": "The DFT code and BoltzTraP2 26.3.1", "known_error": "We have no test on magnets, whose masses depend strongly on the functional and the U."}, "notes": ["A carrier's mass is the harmonic mean over directions.", "The distance to the next band is the least at one k-point, among the states within 0.1 eV of the edge.", "A density-of-states mass is that of one band with both spins which would hold as many carriers.", "The moments are held in their order, which a real crystal may have lost at 300 K. Another order, even of nearly the same energy, can halve or double a heavy mass.", "These masses can depend strongly on the U, and with the same U two codes differed by a quarter in one of our tests. Real carriers in such a crystal may hop as small polarons, which are left out.", "The remaining notes are on the crystal's structure and ground state.", "In our tests on oxides of divalent Mn or Ni, the gap in r²SCAN with a U was mostly too narrow, by up to 1.8 eV.", "r²SCAN+U can choose the wrong magnetic order, or give one to a crystal that really has none."], "values": {"electron_mass_mₑ": 0.49, "electron_masses_by_direction_mₑ": {"at 10° from c": 0.47, "along b": 0.48, "at 10° from the normal to the bc plane": 0.52}, "electron_density_of_states_mass_mₑ": 0.31, "effective_density_of_conduction_states_at_300_K_per_cm3": 4.3e+18, "conduction_bottom_at": "Γ", "distance_to_the_next_conduction_band_of_its_spin_eV": 0.89, "distance_to_the_conduction_bottom_of_the_other_spin_eV": 0.08, "hole_mass_mₑ": 1.8, "hole_masses_by_direction_mₑ": {"along b": 1.0, "at 10° from a": 2.4, "at 10° from the normal to the ab plane": 4.5}, "hole_density_of_states_mass_mₑ": 1.4, "effective_density_of_valence_states_at_300_K_per_cm3": 4e+19, "valence_top_at": "Γ", "distance_to_the_next_valence_band_of_its_spin_eV": 0.02, "distance_to_the_valence_top_of_the_other_spin_eV": 0.54}, "structure": {"cell": {"a": 10.179, "b": 6.018, "c": 6.016, "beta": 125.59}, "sites": [["Li", "2a", 0, 0, 0], ["Li", "4f", 0.25, 0.25, 0.5], ["Ni", "2b", 0, 0.5, 0], ["Ni", "2c", 0, 0, 0.5], ["Ni", "4e", 0.25, 0.25, 0], ["Sb", "2d", 0, 0.5, 0.5], ["O", "4i", 0.25, 0, 0.7669], ["O", "4i", 0.2611, 0, 0.2563], ["O", "8j", 0.0015, 0.2644, 0.2659]], "relaxed_in": "r²SCAN+U (U = 2.4 eV on Ni)", "starting_structure": "a calculated one from the Materials Project"}, "ground_state": {"method": "r²SCAN+U", "program": "dft", "energy_above_hull_meV_per_atom": 38, "magnetic_order": "ferrimagnetic"}, "run_times": {"this_property": ["r²SCAN+U single point with band energies, 5 runs (16 atoms, 240 k-points, spin-polarised): from 27 s (bands at 320 k-points) to 49 s (bands at 208 k-points) on 16 vCPUs, summing to 2.7 min.", "BoltzTraP2, band interpolation and Boltzmann transport (16 atoms, 4 bands, 566 irreducible k-points): 7 s on 4 vCPUs (AMD EPYC).", "Together these used 44 vCPU-minutes."]}}